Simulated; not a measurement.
{"fragment": "Cl2", "formula": "Cl2", "face": "Ti₅Si₃(0001)", "about": "Part of a network of reactions for the thermal atomic layer deposition of Ti5Si3 on itself. The slab was cut from the crystal at rev-vdW-DF2's lattice (a = 7.444, c = 5.105 Å), and is 7.7 Å thick, with its lowest 53% of atoms held and Si and Ti outermost. In rev-vdW-DF2 it had the lowest surface energy of 13 endings of 3 low-index faces that aren't polar, each in its smallest cell, at chemical potentials midway between those of the film's equilibria with its two neighbouring solids. It's a magnet in rev-vdW-DF2, with up to 0.3 μB on an atom, and the learned potentials that proposed its structures take no spin. In rev-vdW-DF2's tests of this slab with Cl, CO and an adatom, a finer k-mesh than the energies' moved an energy of adsorption by up to 0.005 eV (0.2%), and more held layers by 0.08 eV (3.8%), where the percentages are of those energies' mean size. The moments lie in the slab's held underside, and the calculated crystal has none. They vary by a few μB a cell with the method and the k-mesh, at little cost in energy. r²SCAN+rVV10 would make the clean slab a stronger magnet, and 10 meV an atom lower than without spin, but that state isn't used.", "method": "Plane-wave PAW DFT. rev-vdW-DF2 made the structures and vibrations, from starts that learned potentials proposed, and r²SCAN+rVV10, optB88-vdW and RPBE are single points on those structures. optB88-vdW is close kin to rev-vdW-DF2, so their agreement shows little, and RPBE has no dispersion, so it binds large fragments too weakly. A star marks what is adsorbed. Each fragment is alone in its cell on a clean face, where a film that grows is crowded and rough. Energies are electronic, with no zero-point energy unless they say so. The slab is Ti54Si36, with its lowest 48 atoms held, in a cell of 1.44 nm² by 22.5 Å, with a dipole correction. Its k-mesh is 2×2 shifted for structures and 3×3 shifted for energies, which are extrapolated from a Gaussian smearing of 0.2 eV. Each energy had a search for lower electronic states. rev-vdW-DF2's also tested for a magnet, and the other methods have spin only where it found one. Free molecules and solids were relaxed in rev-vdW-DF2 too, in cells and meshes of their own, and each method has one cutoff for them and the slab. Atoms count as bonded within 1.22 times the sum of their covalent radii plus 0.1 Å, and hollows of different stacking aren't told apart. Wavenumbers are with the slab held still, so by the reduced mass the stretch of a bond to one of its atoms is too low, by up to about half where that atom is much the lighter.", "search": "The learned potential PET-MAD relaxed 40 starts, which were made by docking it at random sites. Another learned potential relaxed 48 more starts. DFT relaxed 2 of the proposed structures.", "known_errors": ["Against 9 binding energies of H, O and small molecules on Ru, Rh and Ir, derived from measurements, the mean absolute error was 0.33 eV (29% of the mean size) in rev-vdW-DF2, 0.49 (43%) in r²SCAN+rVV10, 0.33 (29%) in optB88-vdW and 0.29 (25%) in RPBE. In rev-vdW-DF2, all of them were too strong. RPBE's error is mostly that of NH₃ and two alkanes, which it binds too weakly or not at all. In rev-vdW-DF2, 7 differences between them of over 0.2 eV (0.61 on average) were 25% off, and 100% had the right sign. So rev-vdW-DF2 missed our pass mark (0.2 eV and 25%, with differences under 50% off and 85% right in sign). Trends between faces are barely tested. No measured case had a halogen, a precursor or a large ligand, or was on Mo or a compound.", "A random 75 early fragments were searched again, about three times as hard and from another seed. In rev-vdW-DF2 that found a state over 0.1 eV lower (3% of a mean formation energy) in 6 of them, by at most 0.8 eV. The larger ones among them had had about 50 to 65 starts on PET-MAD, where later ones have 112."], "first_starts_that_became_something_else_on_PET-MAD": {"2 Cl*": 40}, "outcome": "No minimum was found in which it stays whole. In rev-vdW-DF2 the lowest of its starts relaxed to 2 Cl*.", "run_times": ["a search for a fragment's poses with the learned potential PET-MAD (92 atoms): 247 s on 16 vCPUs (Intel Xeon).", "relaxations with a learned potential, and not DFT (92 atoms): 7 s on one shared H100.", "rev-vdW-DF2 relaxation of a slab, 3 runs (90 to 92 atoms): 360 to 1,259 s each on 16 vCPUs (AMD EPYC, Intel Xeon).", "rev-vdW-DF2 single point on a slab, with a search for lower electronic states, 3 runs (90 atoms): 161 to 2,087 s each on 16 vCPUs (AMD EPYC, Intel Xeon).", "r²SCAN+rVV10 single point on a slab, with a search for lower electronic states (90 atoms): 187 s on 16 vCPUs (AMD EPYC).", "optB88-vdW single point on a slab, with a search for lower electronic states (90 atoms): 1,603 s on 16 vCPUs (Intel Xeon).", "RPBE single point on a slab, with a search for lower electronic states (90 atoms): 799 s on 16 vCPUs (AMD EPYC)."]}